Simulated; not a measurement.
{"formula": "La3YAl2", "space_group": "Pmc2_1", "property": "Bader charges", "method": {"name": "r²SCAN, with Bader's analysis of the density", "program": "our DFT code", "known_error": "In our tests on over 100 crystals, our DFT code's and VASP's mean charges of an element differed by 0.01 e in the median, and by about 0.3 e at most, in perchlorates, where our DFT code's match a calculation with all the electrons."}, "notes": ["Sites are numbered by element in the order of the structure's list, and are given only where an element's atoms differ by 0.05 e or more.", "A Bader charge is not an oxidation state: in a salt it's usually smaller, and in an alloy it also counts how the atoms share the space.", "Our own script averages the atoms' charges, and gives any maximum of the density on a bond between two like atoms of a non-metal or metalloid to those atoms.", "Electrons between the atoms, as in an electride, count as an atom's unless the density has a maximum there."], "values": {"mean_charges_e": {"La": 0.84, "Y": 1.09, "Al": -1.8}, "charges_of_unlike_sites_e": {"La1": 0.74, "La2": 0.89, "La3": 0.88, "Al1": -1.87, "Al2": -1.73}, "mean_basin_volumes_Å3": {"La": 28.1, "Y": 22.4, "Al": 36.4}}, "structure": {"cell": {"a": 5.294, "b": 9.922, "c": 6.835}, "sites": [["La", "2a", 0, 0.0505, 0], ["La", "2a", 0, 0.3308, 0.328], ["La", "2b", 0.5, 0.1747, 0.7275], ["Y", "2b", 0.5, 0.4504, 0.0425], ["Al", "2a", 0, 0.3569, 0.8162], ["Al", "2b", 0.5, 0.1525, 0.2375]], "relaxed_in": "r²SCAN", "starting_structure": "a calculated one from the Alexandria database"}, "ground_state": {"method": "r²SCAN", "program": "our DFT code", "energy_above_hull_meV_per_atom": 29, "magnetic_order": "none"}, "run_times": {"this_property": ["Our DFT code, r²SCAN single point with Bader charges (12 atoms, 240 k-points): 21 s on 16 vCPUs (AMD EPYC)."]}}